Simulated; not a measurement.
{"formula": "K3SbS4", "space_group": "Cmc2_1", "property": "the optical frequencies, with the atoms that move in each", "method": {"name": "lattice dynamics at Γ, starting from the crystal as relaxed in B3LYP", "program": "our DFT code", "run_in": "B3LYP", "as_run": ["Our DFT code calculated the vibrations at Γ by perturbation theory in B3LYP, for the relaxed crystal. The force constants come from a coarser k-mesh than usual, and are corrected by the change that r²SCAN shows between the two."], "in_general": "The harmonic frequencies at the zone centre of the primitive cell are calculated in the ground state's own method and magnetic order, for a metal or an insulator. They leave out the longitudinal shift, anharmonicity and the rest of the zone, so they can't show that a crystal is stable. Against 15 or more crystals' measurements, r²SCAN's and HSE06's highest frequency was typically 2 or 3% off, more if soft. Our DFT code gives the force constants, or VASP the forces on displaced atoms, from which our own scripts take them. The scripts impose the crystal's symmetry and the acoustic sum rule, and find the modes."}, "notes": ["Our DFT code calculated the vibrations at Γ by perturbation theory in B3LYP, for the relaxed crystal. The force constants come from a coarser k-mesh than usual, and are corrected by the change that r²SCAN shows between the two."], "caution": "Some of these results are doubtful; see the notes after them.", "structure": {"cell": {"a": 11.054, "b": 11.673, "c": 7.886}, "sites": [["K", "4a", 0, 0.1899, 0], ["K", "8b", 0.216, 0.4588, 0.0026], ["Sb", "4a", 0, 0.2587, 0.5009], ["S", "4a", 0, 0.0765, 0.3684], ["S", "4a", 0, 0.4042, 0.2914], ["S", "8b", 0.1745, 0.2765, 0.6717]], "relaxed_in": "B3LYP", "starting_structure": "a measured one from the Crystallography Open Database"}, "values": {"lowest_optical_vibration_at_Γ_in_cm⁻¹": -17, "highest_vibration_at_Γ_without_the_longitudinal_shift_in_cm⁻¹": 370}, "notes_on_the_results": {"notes": ["Optical vibrations at Γ in cm⁻¹, each with the element that has the largest share of its kinetic energy: 17i (75% K), 37 (83% K), 51 (37% K), 53 (37% Sb), 53 (44% Sb), 55 (84% K), 58 (73% K), 73 (79% K), 74 (80% K), 86 (57% S), 87 (53% S), 92 (60% S), 94 (72% K), 94 (62% S), 96 (62% S), 97 (62% S), 103 (90% K), 110 (84% K), 113 (50% S), 115 (83% K), 115 (71% K), 119 (65% K), 120 (81% K), 122 (86% K), 123 (64% K), 126 (58% K), 133 (61% K), 159 (98% S), 162 (93% S), 167 (91% S), 167 (99% S), 178 (77% S), 179 (79% S), 179 (82% S), 185 (83% S), 185 (80% S), 187 (81% S), 348 (99% S), 348 (99% S), 355 (76% S), 358 (77% S), 362 (76% S), 364 (73% S), 366 (73% S), 370 (73% S). In a polar crystal these are the transverse frequencies.", "The lowest frequency is too near zero to tell whether the crystal would distort, since for such a vibration a real one under 20 cm⁻¹ can't be told from an imaginary one.", "By site, the lowest vibration's kinetic energy is 57% K1, 19% S3 and 18% K2.", "With an imaginary vibration, no element's frequency in step with its copies is given, nor the root mean square of all."], "on_the_method": {"caveats": ["The lowest frequency is too near zero to tell whether the crystal would distort, since for such a vibration a real one under 20 cm⁻¹ can't be told from an imaginary one."]}}, "run_times": {"this_calculation": ["Our DFT code, B3LYP DFPT Γ-point phonons with their ground state (16 atoms, 8 k-points): 26 min on 32 vCPUs (Intel Xeon).", "Our DFT code, r²SCAN DFPT Γ-point phonons with their ground state, 2 runs (16 atoms): 20 s (8 k-points) and 36 s (32 k-points) on 16 vCPUs.", "Together these used 14 vCPU-hours."]}}